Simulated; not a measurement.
{"formula": "Ba5Mg4Ga4", "space_group": "I4/m", "property": "plasma frequency and Fermi velocity", "method": {"name": "r²SCAN", "program": "The DFT code and BoltzTraP2 26.3.1", "known_error": "In our tests on 28 metals, its plasma frequencies missed the measured ones by 13% in the median and were mostly too high, most of all in the magnets Fe and FeSn, at 1.7 and 2.6 times the measured."}, "notes": ["BoltzTraP2 interpolated the bands from 1498 irreducible k-points. The sums over the Fermi surface are at 300 K, without spin–orbit coupling. The plasma frequency is Drude's, unscreened. All electrons are taken to have one mean free path λ, which isn't calculated. Correlations that make electrons heavier are left out.", "These are the figures of the magnetic order that is given, and can change much with that order."], "caution": "The crystal's structure or ground state is in some doubt; see the notes after the results.", "values": {"plasma_frequency_eV": 2.14, "rms_fermi_velocity_1e5_m_per_s": 2.78, "resistivity_times_mean_free_path_1e-16_ohm_m2": 32.5, "lowest_plasma_frequency_eV": 1.92, "highest_plasma_frequency_eV": 2.52, "resistivity_times_mean_free_path_along_best_axis_1e-16_ohm_m2": 24.1, "resistivity_times_mean_free_path_along_worst_axis_1e-16_ohm_m2": 39.4, "spin_polarisation_of_current_percent": -15}, "structure": {"cell": {"a": 12.978, "c": 4.918}, "sites": [["Ba", "2a", 0, 0, 0], ["Ba", "8h", 0.2907, 0.3619, 0], ["Mg", "8h", 0.1028, 0.5656, 0], ["Ga", "8h", 0.0454, 0.2756, 0]], "relaxed_in": "r²SCAN", "starting_structure": "a calculated one from the Alexandria database"}, "ground_state": {"method": "r²SCAN", "program": "dft", "energy_above_hull_meV_per_atom": 46, "magnetic_order": "ferromagnetic", "kind_of_order_is_decided_in_this_method": false}, "notes_on_the_results": {"notes": ["The plasma frequency is 1.92 eV in the ab plane and 2.52 along c, with a root mean square of 2.14.", "The resistivity times λ is 39.4 × 10⁻¹⁶ Ω m² in the ab plane and 24.1 along c, with a harmonic mean of 32.5.", "The mean plasma frequency is 1.40 eV for the majority spin and 1.62 eV for the minority spin, which add in squares. In these sums the two spins have 0.25 and 0.48 states per eV and atom, with root-mean-square velocities of 3.11 and 2.59 × 10⁵ m/s. With one relaxation time, the current's spin polarisation is 15%, in favour of the minority spin.", "The remaining notes are on the crystal's structure and ground state.", "The magnetic order is undecided, since a rougher run with opposed spins, which are slight within the atomic spheres, ended near or below parallel spins and wasn't followed up. DFT often gives a metal weak moments that the real one lacks, so this one's may not be real."]}, "run_times": {"this_property": ["r²SCAN single point with band energies, 10 runs (13 atoms, 320 k-points, spin-polarised): from 36 s (bands at 201 k-points) to 3.0 min (bands at 749 k-points) on 16 vCPUs, summing to 16 min.", "BoltzTraP2, band interpolation and Boltzmann transport, 5 runs (13 atoms, 16 bands): from 3 s (31 irreducible k-points) to 13 s (1,498 irreducible k-points) on 4 vCPUs (Intel Xeon), summing to 26 s.", "Together these used 4.2 vCPU-hours."]}}